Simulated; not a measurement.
{"material": "amorphous SiO₂/largely crystalline HfO₂ with an oxide layer of 75% Th and 25% Ba", "family": "dipole layers between amorphous silica and largely crystalline hafnia", "design": {"dopant": "Th", "codopant": "Ba", "share": 25}, "added_cations_1e14_per_cm2": {"Ba": 1.81, "Th": 5.44}, "method": "Learned potentials made this structure. NEP89 quenched the two films, and PET-MAD relaxed them, and then, with every mass set to 25 u, melted the middle of the stack at 5000 K, held it at 3200 K for 4.5 ps, cooled it to 1400 K in 9 ps and then to 100 K, and relaxed it. r²SCAN at 500 eV (PAW, Γ point, dipole correction) then relaxed it for up to 12 steps, towards 0.12 eV/Å. Atoms tagged 0 stayed where the potentials put them, and those tagged 2 moved as one body. The undoped stacks' and crystalline oxides' values were calculated beforehand in the DFT code, with the same PAW files. A threshold shift is the vacuum step of a blank, which is the same stack with a layer of HfO₂, less this stack's.", "check_against_measurements": "This method missed its check: for six elements, differences between mean shifts were 0.32 V off, where 0.25 was allowed and predicting no change gives 0.44. That supports a large change's direction, and not its size. The other quantities are unchecked. No measured shift was compared for Ba. No measured shift was compared for Th.", "limits": "There is no silicon channel, gate metal or fixed charge, and the layer was put at the interface by hand. The potentials have no explicit long-range electrostatics. PET-MAD's energies favour large dipoles more than r²SCAN's do, so it probably exaggerates differences between layers. The slab's free faces can set its gap. The melt's height is fixed by an assumed volume for each oxide, which the added thickness mostly repeats.", "note": "This is one small glass. Its step scatters from glass to glass by 0.6 to 1.2 V, depending on the layer, so only the mean of many is a prediction. A state's shares are as the DFT code divides it among the atoms, and another division would give other shares.", "zero_of_the_shifts": "The blank only adds HfO₂ to HfO₂, which should shift nothing, yet its vacuum step lies 0.26 ± 0.05 V from that of the stack with no layer, for an unknown cause. So the zero of these shifts is unsure by about that much, and those from the blank were mostly more negative than the measured ones.", "threshold_shift_of_all_cells_V": {"mean": -0.793, "standard_error": 0.072, "cells": 128, "mean_from_the_stack_with_no_layer": -0.529}, "r2SCAN": {"vacuum_step_hafnia_less_silica_eV": -1.05, "slab_gap_eV": 4.295, "highest_filled_state_shares": {"O": 0.95, "Si": 0.0, "Hf": 0.05, "Th": 0.0, "Ba": 0.0}, "lowest_empty_state_shares": {"O": 0.33, "Si": 0.0, "Hf": 0.22, "Th": 0.44, "Ba": 0.0}, "threshold_shift_V": -0.372, "largest_force_left_eV_per_angstrom": 0.627, "dopants": {"Ba": {"effective_coordination_number": 5.96, "oxygen_bond_angstrom": 2.742, "share_of_its_oxygens_on_Si": 0.5, "share_of_its_oxygens_on_Hf": 0.5}, "Th": {"effective_coordination_number": 4.89, "oxygen_bond_angstrom": 2.295, "share_of_its_oxygens_on_Si": 0.59, "share_of_its_oxygens_on_Hf": 0.41}}, "Si_O_Si_bridges": 39, "oxygens_on_one_Si": 18, "O_O_bonds": 0}, "structure_from_the_learned_potentials": {"cell_angstrom": [10.5, 10.5, 30.0], "elements": "O O Si O O O O O O Si Si O Si Si Si O O O Si O O O Si O O O Si Si O O Si O O O Si O Si O O Si O O O O O Si O Si O Si Si O O Si Si Si O O O O O Si O O O O Si Si O O O O Hf Hf O Hf O O Hf O Hf O O Hf Hf O Hf O Hf O O O O O O Hf O O O O O Hf O Hf O O Hf Hf O O Hf O O O O O O O O O Hf O O O O Hf O O Hf Hf Hf O O Hf O Hf Hf O O O O O Hf O O O Th O Th O O Ba O O Ba O O O Th Th O O O O Th Th", "tags": "1000010001111101010001000001111010010001110111011001110010010001001010101112121211112221212222111111221111212121222121221211221211112222222211221111111111111111111111", "positions_angstrom": [[5.536, 4.301, 10.29], [2.27, 1.735, 8.477], [4.449, 5.534, 6.279], [8.019, 7.15, 5.286], [8.524, 3.012, 6.511], [0.414, 4.684, 10.624], [5.318, 6.712, 5.538], [0.569, 9.319, 8.727], [6.514, 10.289, 7.777], [2.853, 0.767, 9.647], [2.834, 7.452, 11.934], [5.875, 8.575, 9.87], [0.188, 0.957, 11.508], [6.082, 9.109, 13.804], [6.81, 8.898, 8.594], [9.672, 10.258, 11.337], [5.598, 1.404, 5.914], [8.328, 9.033, 9.235], [6.651, 0.181, 6.179], [6.735, 7.722, 7.484], [9.37, 0.597, 7.93], [9.812, 9.499, 14.028], [8.494, 4.187, 7.624], [1.124, 5.967, 8.402], [9.398, 8.479, 6.977], [2.342, 7.92, 7.255], [1.857, 1.486, 6.889], [9.7, 3.691, 10.259], [4.047, 1.072, 10.636], [2.216, 6.04, 15.965], [6.8, 4.776, 11.234], [7.057, 4.287, 8.324], [10.305, 8.376, 17.441], [2.818, 5.676, 6.185], [5.484, 4.293, 8.669], [0.758, 0.996, 13.085], [4.62, 2.615, 6.412], [8.17, 0.663, 5.742], [8.886, 5.684, 7.207], [5.869, 7.61, 11.174], [2.358, 8.964, 11.881], [6.607, 4.428, 12.777], [1.88, 10.378, 6.657], [4.436, 7.204, 11.687], [10.016, 2.335, 11.044], [0.867, 6.133, 10.01], [4.791, 5.529, 7.874], [3.933, 1.777, 17.53], [6.671, 8.316, 12.427], [1.972, 9.331, 7.89], [1.638, 6.504, 6.936], [8.316, 4.249, 10.9], [1.585, 0.775, 10.721], [2.452, 5.581, 14.387], [9.27, 1.555, 6.607], [6.573, 7.714, 5.864], [10.199, 7.152, 10.456], [0.367, 1.914, 6.33], [4.869, 4.063, 5.679], [4.436, 2.08, 13.512], [4.868, 2.918, 8.013], [9.285, 6.987, 6.325], [3.149, 9.836, 8.882], [10.361, 0.772, 15.697], [9.59, 3.572, 8.652], [6.321, 9.27, 5.392], [0.563, 10.473, 14.424], [9.541, 9.507, 8.233], [2.041, 10.032, 14.77], [3.066, 2.214, 6.092], [2.239, 6.539, 10.726], [0.346, 6.641, 5.934], [4.863, 7.0, 20.484], [8.402, 5.412, 20.216], [5.206, 2.28, 18.526], [3.185, 0.74, 23.176], [6.334, 8.509, 20.711], [8.435, 9.831, 22.698], [4.921, 10.09, 20.384], [6.684, 7.426, 24.711], [9.188, 2.25, 19.825], [4.967, 5.613, 19.07], [9.775, 4.15, 18.982], [8.335, 0.852, 14.756], [10.184, 5.987, 23.188], [3.181, 4.613, 24.661], [8.438, 3.322, 24.284], [1.383, 6.042, 18.913], [4.936, 8.574, 24.282], [0.906, 9.674, 19.325], [1.436, 7.103, 22.895], [4.933, 1.858, 22.891], [4.935, 7.105, 22.893], [3.183, 9.863, 24.644], [7.642, 4.745, 15.501], [8.091, 9.568, 20.676], [3.366, 3.06, 16.7], [7.571, 3.541, 20.296], [7.063, 10.383, 13.662], [10.26, 5.858, 21.028], [10.183, 7.425, 24.71], [3.185, 5.986, 23.188], [6.685, 0.599, 21.039], [1.53, 1.032, 20.003], [5.69, 10.015, 18.564], [9.942, 0.637, 21.011], [6.684, 5.99, 23.185], [8.44, 4.155, 17.262], [10.189, 2.173, 24.704], [2.778, 3.648, 19.447], [8.435, 8.577, 24.282], [6.166, 8.315, 15.181], [8.44, 4.582, 22.705], [1.439, 1.857, 22.886], [1.43, 9.829, 22.697], [2.829, 0.934, 18.349], [6.687, 9.869, 24.654], [8.143, 10.214, 16.548], [4.94, 9.83, 22.698], [10.19, 4.615, 24.662], [9.962, 10.404, 17.599], [3.185, 2.17, 24.711], [6.587, 5.863, 21.076], [8.036, 2.361, 18.022], [4.93, 4.579, 22.705], [4.934, 3.322, 24.286], [7.939, 5.797, 18.283], [6.685, 4.616, 24.656], [6.688, 0.871, 17.522], [0.349, 7.78, 19.238], [1.441, 4.671, 20.597], [3.763, 8.508, 19.931], [8.433, 7.106, 22.893], [10.187, 0.738, 23.178], [6.685, 2.176, 24.707], [1.435, 8.573, 24.282], [6.685, 0.74, 23.179], [3.187, 7.423, 24.714], [10.184, 9.867, 24.653], [8.436, 1.857, 22.891], [8.461, 0.158, 18.995], [3.308, 0.794, 21.0], [1.438, 3.322, 24.284], [1.435, 4.578, 22.702], [2.402, 6.859, 13.387], [4.782, 0.84, 16.5], [5.531, 3.52, 14.572], [1.248, 4.554, 14.035], [1.645, 4.375, 17.295], [0.581, 2.822, 20.652], [6.908, 6.391, 10.898], [8.264, 7.429, 16.041], [7.001, 1.969, 15.712], [8.86, 2.407, 13.697], [3.778, 8.872, 16.356], [3.257, 5.77, 21.115], [0.188, 1.588, 18.438], [9.033, 7.884, 19.988], [5.086, 3.835, 20.245], [9.498, 4.445, 13.884], [4.545, 9.429, 13.596], [3.939, 4.965, 14.367], [10.133, 4.231, 16.218], [9.189, 6.638, 13.528], [3.257, 0.464, 12.711], [9.167, 8.25, 12.034]]}, "structure_after_r2SCAN": {"cell_angstrom": [10.5, 10.5, 30.0], "elements": "O O Si O O O O O O Si Si O Si Si Si O O O Si O O O Si O O O Si Si O O Si O O O Si O Si O O Si O O O O O Si O Si O Si Si O O Si Si Si O O O O O Si O O O O Si Si O O O O Hf Hf O Hf O O Hf O Hf O O Hf Hf O Hf O Hf O O O O O O Hf O O O O O Hf O Hf O O Hf Hf O O Hf O O O O O O O O O Hf O O O O Hf O O Hf Hf Hf O O Hf O Hf Hf O O O O O Hf O O O Th O Th O O Ba O O Ba O O O Th Th O O O O Th Th", "tags": "1000010001111101010001000001111010010001110111011001110010010001001010101112121211112221212222111111221111212121222121221211221211112222222211221111111111111111111111", "positions_angstrom": [[5.552, 4.295, 10.29], [2.27, 1.735, 8.477], [4.449, 5.534, 6.279], [8.019, 7.15, 5.286], [8.524, 3.012, 6.511], [0.423, 4.799, 10.631], [5.318, 6.712, 5.538], [0.569, 9.319, 8.727], [6.514, 10.289, 7.777], [2.932, 0.787, 9.616], [2.936, 7.6, 11.797], [5.852, 8.553, 9.841], [0.315, 1.034, 11.5], [6.35, 9.198, 13.735], [6.81, 8.898, 8.594], [9.78, 10.36, 11.308], [5.598, 1.404, 5.914], [8.322, 9.052, 9.236], [6.651, 0.181, 6.179], [6.735, 7.722, 7.484], [9.37, 0.597, 7.93], [10.289, 9.366, 13.993], [8.494, 4.187, 7.624], [1.124, 5.967, 8.402], [9.398, 8.479, 6.977], [2.342, 7.92, 7.255], [1.857, 1.486, 6.889], [9.75, 3.745, 10.257], [4.169, 1.171, 10.516], [2.659, 6.836, 15.91], [6.837, 4.768, 11.216], [7.057, 4.287, 8.324], [10.367, 8.738, 17.559], [2.818, 5.676, 6.185], [5.484, 4.293, 8.669], [0.889, 1.059, 13.068], [4.62, 2.615, 6.412], [8.17, 0.663, 5.742], [8.886, 5.684, 7.207], [5.899, 7.568, 11.128], [2.82, 9.174, 11.82], [6.678, 4.458, 12.768], [1.88, 10.378, 6.657], [4.485, 7.104, 11.648], [10.176, 2.422, 11.042], [0.836, 6.253, 9.986], [4.791, 5.529, 7.874], [3.978, 2.321, 17.378], [6.67, 8.342, 12.34], [1.972, 9.331, 7.89], [1.638, 6.504, 6.936], [8.327, 4.212, 10.855], [1.706, 0.832, 10.724], [2.732, 6.075, 14.422], [9.27, 1.555, 6.607], [6.573, 7.714, 5.864], [10.144, 7.232, 10.435], [0.367, 1.914, 6.33], [4.869, 4.063, 5.679], [4.278, 2.612, 13.419], [4.868, 2.918, 8.013], [9.285, 6.987, 6.325], [3.149, 9.836, 8.882], [10.545, 0.798, 15.647], [9.59, 3.572, 8.652], [6.321, 9.27, 5.392], [0.835, 10.515, 14.4], [9.541, 9.507, 8.233], [2.361, 10.279, 14.722], [3.066, 2.214, 6.092], [2.221, 6.803, 10.581], [0.346, 6.641, 5.934], [4.589, 7.334, 20.371], [8.2, 5.818, 20.232], [5.107, 2.626, 18.567], [2.927, 1.121, 23.1], [6.101, 8.898, 20.57], [8.177, 10.213, 22.621], [4.763, 10.46, 20.192], [6.426, 7.808, 24.634], [8.973, 2.58, 19.789], [4.657, 5.871, 19.027], [9.586, 4.598, 19.175], [8.58, 1.012, 14.675], [9.926, 6.369, 23.111], [2.923, 4.995, 24.585], [8.18, 3.704, 24.208], [1.248, 6.498, 18.903], [4.678, 8.956, 24.205], [0.868, 10.328, 19.26], [1.178, 7.485, 22.819], [4.675, 2.24, 22.814], [4.677, 7.487, 22.816], [2.925, 10.245, 24.568], [7.749, 4.891, 15.501], [7.915, 10.038, 20.585], [3.616, 3.727, 16.629], [7.322, 3.918, 20.234], [7.743, 10.065, 13.597], [10.05, 6.334, 21.004], [9.925, 7.807, 24.634], [2.927, 6.368, 23.111], [6.421, 1.023, 20.948], [1.606, 1.81, 19.651], [5.572, 10.441, 18.364], [9.476, 0.994, 20.976], [6.426, 6.371, 23.108], [8.473, 4.66, 17.355], [9.931, 2.554, 24.628], [2.404, 3.822, 19.388], [8.177, 8.959, 24.206], [6.278, 8.345, 15.075], [8.182, 4.963, 22.628], [1.181, 2.239, 22.809], [1.172, 10.21, 22.621], [2.728, 1.484, 17.972], [6.429, 10.251, 24.577], [8.231, 10.519, 16.491], [4.682, 10.212, 22.622], [9.932, 4.997, 24.585], [9.99, 10.767, 17.635], [2.927, 2.551, 24.634], [6.317, 6.225, 20.999], [7.841, 2.862, 17.865], [4.672, 4.961, 22.629], [4.676, 3.704, 24.209], [7.779, 6.26, 18.314], [6.427, 4.998, 24.579], [6.716, 1.25, 17.33], [0.417, 8.344, 19.387], [1.089, 5.024, 20.499], [3.552, 8.867, 19.719], [8.175, 7.488, 22.817], [9.929, 1.12, 23.101], [6.427, 2.557, 24.63], [1.177, 8.954, 24.206], [6.427, 1.122, 23.102], [2.929, 7.805, 24.637], [9.926, 10.249, 24.576], [8.178, 2.239, 22.814], [8.296, 0.62, 18.863], [3.168, 1.228, 20.845], [1.18, 3.703, 24.207], [1.177, 4.959, 22.626], [2.297, 7.021, 13.183], [4.854, 1.477, 16.315], [5.532, 3.788, 14.605], [1.58, 4.922, 14.638], [1.896, 5.127, 17.14], [0.312, 3.145, 20.67], [6.954, 6.374, 10.852], [8.501, 7.79, 15.999], [7.073, 1.997, 15.37], [9.255, 2.635, 13.808], [4.035, 9.228, 16.342], [2.97, 6.152, 21.038], [-0.05, 2.102, 18.32], [9.059, 8.485, 20.001], [4.988, 4.103, 20.281], [9.685, 4.703, 14.09], [5.035, 10.085, 13.632], [4.228, 5.541, 14.296], [10.214, 4.949, 16.43], [9.218, 6.757, 13.568], [3.454, 0.739, 12.653], [9.204, 8.398, 12.073]]}, "run_times": ["melt and quench of 2 cells with the learned potential PET-MAD, 64 runs (166 atoms): 2,287 to 4,981 s each on 4 vCPUs (AMD EPYC, Intel Xeon).", "r²SCAN relaxation, 128 runs (166 atoms): 161 to 1,592 s each on 16 vCPUs (AMD EPYC, Intel Xeon).", "HSE06 single point, 4 runs (166 atoms): 442 to 631 s each on 16 vCPUs (AMD EPYC)."]}